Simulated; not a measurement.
{"material": "amorphous Sc₀.₉Sr₀.₁O₁.₄₅ on Si", "family": "amorphous insulators on silicon, germanium and other cubic channels", "design": {"channel": "Si", "host": "Sc", "guest": "Sr", "share": 0.1, "nitrogen": 0}, "what": "one periodic stack of amorphous Sc₀.₉Sr₀.₁O₁.₄₅ and Si(001), with two interfaces", "formula": "Sc44Sr5O87Si88", "method": "A stack is periodic, with two abrupt interfaces on Si(001), and has no native oxide, interlayer, hydrogen or fixed charge. The insulator has just enough extra anions to take the electrons of the faces' cut bonds. The insulator was melted and quenched between the faces by the learned potential PET-MAD, with every mass set to 25 u, under restraints that keep the channel whole, its back bonds free of anions, the anions apart and the film unpolarised. Then r²SCAN relaxed it for up to about eight steps at one k-point, with the channel's inner planes held, and lined up the two sides by the potentials at their atoms. The insulator's edges are medians over 6 cells of the glass alone, which PET-MAD quenched and r²SCAN relaxed. They are from PBE0 with 1/ε∞ of exact exchange, in one snapshot of PET-MAD's zero-point and 300 K vibrations. The channel's edges are HSE06's at r²SCAN's lattice, with the valence edge raised as spin–orbit coupling raises r²SCAN's. The code is our DFT code, but for the channel's lattice and spin–orbit shift and the glass's ε∞, which are VASP's.", "check_against_measurements": {"summary": "This method failed its check, against internal photoemission from one group on 12 channels and photoemission from seven groups on silicon. Between channels, a change in the insulator's conduction edge over the channel's valence edge was 0.68 eV off (root mean square), where 0.5 was allowed and predicting no change gives 0.70. A change of insulator was 0.69 eV off for electrons, against 0.64, and 0.87 for holes, against 0.92. Without silica, both were about twice as far off as predicting no change. Against internal photoemission, the conduction edges of insulators other than silica lay 0.5 eV too low on silicon, on average, and 0.5 eV too high on germanium. Barriers for holes were 0.7 eV too high on average, and Al₂O₃'s and HfO₂'s on silicon 0.9 to 2.3 eV too high. Nine of the alloy channels weren't compared, SiGe among them. The channel's gap, which the barrier for electrons subtracts, is unchecked, as are the density, the permittivity and the bonds.", "properties": {}}, "caveats": ["The potential feels no long-range field, and it sets where the ions near the interface end up, and so the interface's dipole. Melting eight pairs again in r²SCAN moved their mean barriers by up to 0.7 eV, and the standard errors leave that out.", "A stack has a gap if r²SCAN gives it over 0.3 eV at its one k-point. The others are averaged in, and the mean is unsound if they are the majority.", "By our own rule, a cell is partly crystallised if its cations' strongest Bragg peak is over half a perfect crystal's. Glassy ones have 0.15 to 0.4 of it, and some lie between.", "The hybrid's gaps of these glasses can miss those of real films by about 2 eV either way. Silica's is 9.9 eV against a measured 8.9 (Afanas'ev and Stesmans, 2000)."], "against_photoemission": "This very pair wasn't compared. In the check's Sc₂O₃ on Si, the insulator's conduction edge over the channel's valence edge is 0.33 eV below one group's measured value, and the barrier for holes is 0.51 eV above what follows from that group's gap of the insulator. This design may miss by another amount.", "this_stack": {"electron_barrier_ev": 1.592, "hole_barrier_ev": 3.204, "r2scan_gap_at_one_k_point_ev": 1.172}, "mean_of_all_stacks": {"electron_barrier_ev": 1.682, "hole_barrier_ev": 3.112, "percent_with_a_gap": 100.0}, "partly_crystallised": false, "strongest_bragg_peak_of_the_cations": 0.235, "mean_atom_of_the_channel_faces": {"bonds_to_insulator_anions": 2.0, "bonds_to_insulator_cations": 0.0, "bonds_along_the_face": 0.0, "share_with_under_four_bonds": 0.0}, "largest_force_left_ev_angstrom": 0.056, "quench_ps": 13.8, "structure_from_learned_potential": {"lattice_angstrom": [[10.88, 0.0, 0.0], [0.0, 10.88, 0.0], [0.0, 0.0, 32.386]], "sites_fractional": [["Si", 0.9734, 0.9798, 0.4228], ["Si", 0.2658, 0.2594, 0.4148], ["Si", 0.9792, 0.4581, 0.4254], ["Si", 0.279, 0.7681, 0.4276], ["Si", 0.4952, 0.971, 0.4248], ["Si", 0.7536, 0.2708, 0.4207], ["Si", 0.4658, 0.4772, 0.4225], ["Si", 0.7756, 0.765, 0.4171], ["Si", 0.1199, 0.369, 0.3769], ["Si", 0.3878, 0.1169, 0.3798], ["Si", 0.1273, 0.8721, 0.3842], ["Si", 0.3732, 0.6289, 0.3807], ["Si", 0.6192, 0.3824, 0.3793], ["Si", 0.8683, 0.1251, 0.3801], ["Si", 0.6274, 0.8694, 0.3778], ["Si", 0.8863, 0.6168, 0.381], ["Si", 0.9951, 0.2448, 0.3359], ["Si", 0.2497, 0.9983, 0.3387], ["Si", 0.006, 0.7481, 0.3384], ["Si", 0.2468, 0.5024, 0.3373], ["Si", 0.5021, 0.2496, 0.3366], ["Si", 0.7472, 0.0012, 0.3364], ["Si", 0.4993, 0.747, 0.3364], ["Si", 0.7507, 0.5032, 0.3375], ["Si", 0.125, 0.125, 0.2939], ["Si", 0.375, 0.375, 0.2939], ["Si", 0.125, 0.625, 0.2939], ["Si", 0.375, 0.875, 0.2939], ["Si", 0.625, 0.125, 0.2939], ["Si", 0.875, 0.375, 0.2939], ["Si", 0.625, 0.625, 0.2939], ["Si", 0.875, 0.875, 0.2939], ["Si", 0.0, 0.0, 0.252], ["Si", 0.25, 0.25, 0.252], ["Si", 0.0, 0.5, 0.252], ["Si", 0.25, 0.75, 0.252], ["Si", 0.5, 0.0, 0.252], ["Si", 0.75, 0.25, 0.252], ["Si", 0.5, 0.5, 0.252], ["Si", 0.75, 0.75, 0.252], ["Si", 0.125, 0.375, 0.21], ["Si", 0.375, 0.125, 0.21], ["Si", 0.125, 0.875, 0.21], ["Si", 0.375, 0.625, 0.21], ["Si", 0.625, 0.375, 0.21], ["Si", 0.875, 0.125, 0.21], ["Si", 0.625, 0.875, 0.21], ["Si", 0.875, 0.625, 0.21], ["Si", 0.0, 0.25, 0.168], ["Si", 0.25, 0.0, 0.168], ["Si", 0.0, 0.75, 0.168], ["Si", 0.25, 0.5, 0.168], ["Si", 0.5, 0.25, 0.168], ["Si", 0.75, 0.0, 0.168], ["Si", 0.5, 0.75, 0.168], ["Si", 0.75, 0.5, 0.168], ["Si", 0.125, 0.125, 0.126], ["Si", 0.375, 0.375, 0.126], ["Si", 0.125, 0.625, 0.126], ["Si", 0.375, 0.875, 0.126], ["Si", 0.625, 0.125, 0.126], ["Si", 0.875, 0.375, 0.126], ["Si", 0.625, 0.625, 0.126], ["Si", 0.875, 0.875, 0.126], ["Si", 0.0024, 0.9978, 0.0825], ["Si", 0.2503, 0.2536, 0.0844], ["Si", 0.993, 0.5044, 0.0844], ["Si", 0.2529, 0.7517, 0.0822], ["Si", 0.5022, 0.9977, 0.0851], ["Si", 0.7521, 0.2531, 0.0825], ["Si", 0.4987, 0.4989, 0.0826], ["Si", 0.7529, 0.7519, 0.0831], ["Si", 0.1186, 0.3805, 0.0446], ["Si", 0.3869, 0.1315, 0.0449], ["Si", 0.132, 0.8786, 0.0381], ["Si", 0.3764, 0.6246, 0.0392], ["Si", 0.6283, 0.3797, 0.0394], ["Si", 0.8826, 0.1293, 0.0407], ["Si", 0.6261, 0.877, 0.0417], ["Si", 0.8774, 0.6303, 0.0392], ["Si", 0.0245, 0.2404, 0.9983], ["Si", 0.2444, 0.0365, 0.0021], ["Si", 0.0315, 0.7273, 0.997], ["Si", 0.2278, 0.5111, 0.0009], ["Si", 0.5303, 0.2282, 0.999], ["Si", 0.7368, 0.0224, 0.0021], ["Si", 0.5174, 0.7389, 0.9981], ["Si", 0.7264, 0.5302, 0.9976], ["O", 0.6911, 0.8986, 0.719], ["O", 0.2822, 0.4626, 0.628], ["O", 0.1925, 0.7128, 0.7767], ["O", 0.4901, 0.4821, 0.5558], ["Sc", 0.5098, 0.3874, 0.7407], ["O", 0.5323, 0.4166, 0.6807], ["Sc", 0.6335, 0.6249, 0.5013], ["O", 0.4669, 0.2574, 0.9553], ["O", 0.1898, 0.9455, 0.6434], ["O", 0.1329, 0.6209, 0.9866], ["Sc", 0.0769, 0.626, 0.7242], ["O", 0.8407, 0.9137, 0.7937], ["O", 0.4136, 0.5141, 0.8306], ["O", 0.6526, 0.3773, 0.6142], ["Sc", 0.3612, 0.3407, 0.8344], ["Sc", 0.4641, 0.423, 0.6174], ["Sc", 0.5161, 0.0769, 0.6012], ["O", 0.8754, 0.4093, 0.5807], ["Sc", 0.2014, 0.0915, 0.8519], ["O", 0.639, 0.9013, 0.6018], ["O", 0.7947, 0.1685, 0.7944], ["O", 0.6395, 0.128, 0.9824], ["Sc", 0.3211, 0.0447, 0.6733], ["O", 0.3478, 0.3475, 0.7673], ["O", 0.2722, 0.2486, 0.8846], ["Sc", 0.9911, 0.0913, 0.5229], ["O", 0.929, 0.6402, 0.7651], ["Sc", 0.9335, 0.0652, 0.8188], ["O", 0.6618, 0.7408, 0.7983], ["O", 0.7127, 0.6997, 0.4558], ["O", 0.6942, 0.1384, 0.6243], ["O", 0.045, 0.8182, 0.7151], ["Sc", 0.4342, 0.9482, 0.9214], ["O", 0.8282, 0.9803, 0.5355], ["O", 0.7823, 0.7503, 0.8829], ["O", 0.5869, 0.0111, 0.8881], ["O", 0.4958, 0.5096, 0.4718], ["Sr", 0.208, 0.2565, 0.5892], ["O", 0.4194, 0.2272, 0.6163], ["O", 0.5759, 0.2146, 0.7298], ["O", 0.2061, 0.2118, 0.4573], ["Sc", 0.9592, 0.3218, 0.8929], ["Sc", 0.5783, 0.573, 0.8087], ["O", 0.5951, 0.1822, 0.5452], ["O", 0.5802, 0.9834, 0.7978], ["Sc", 0.3012, 0.5497, 0.7776], ["O", 0.2573, 0.6988, 0.4711], ["O", 0.7776, 0.1186, 0.6978], ["O", 0.1467, 0.032, 0.5515], ["O", 0.292, 0.986, 0.7341], ["Sc", 0.1996, 0.4028, 0.6794], ["O", 0.3102, 0.0339, 0.9565], ["Sc", 0.1861, 0.6012, 0.5963], ["O", 0.0565, 0.6051, 0.6593], ["O", 0.1694, 0.4515, 0.8148], ["O", 0.6587, 0.4305, 0.7754], ["O", 0.5477, 0.0129, 0.4697], ["Sc", 0.7104, 0.5333, 0.5815], ["Sc", 0.0319, 0.8151, 0.6507], ["O", 0.7875, 0.9787, 0.9564], ["O", 0.2069, 0.5102, 0.5425], ["O", 0.7118, 0.7024, 0.5544], ["O", 0.0135, 0.4203, 0.7319], ["Sc", 0.7183, 0.3274, 0.8269], ["Sc", 0.7095, 0.8818, 0.8345], ["Sc", 0.6649, 0.556, 0.6695], ["Sc", 0.7432, 0.2539, 0.5797], ["Sc", 0.798, 0.7721, 0.7517], ["O", 0.3194, 0.7142, 0.5775], ["O", 0.0119, 0.0379, 0.4664], ["O", 0.3486, 0.2852, 0.5212], ["Sc", 0.1899, 0.3642, 0.4974], ["O", 0.3999, 0.9557, 0.5736], ["O", 0.4702, 0.5933, 0.756], ["O", 0.3726, 0.8865, 0.438], ["O", 0.8684, 0.8743, 0.433], ["O", 0.9882, 0.2741, 0.9516], ["Sc", 0.5129, 0.7687, 0.5813], ["O", 0.0985, 0.9657, 0.8167], ["O", 0.7278, 0.6275, 0.7206], ["O", 0.8442, 0.0014, 0.8742], ["O", 0.3215, 0.1473, 0.8116], ["O", 0.6241, 0.6379, 0.9866], ["O", 0.8027, 0.5981, 0.631], ["Sc", 0.2231, 0.894, 0.5842], ["Sc", 0.7099, 0.9729, 0.6609], ["Sc", 0.6625, 0.2617, 0.674], ["O", 0.0644, 0.277, 0.5287], ["O", 0.2343, 0.5352, 0.7192], ["O", 0.2488, 0.2145, 0.6913], ["Sc", 0.6946, 0.0899, 0.5024], ["O", 0.4946, 0.0045, 0.6623], ["Sc", 0.4828, 0.0812, 0.8372], ["O", 0.3551, 0.3753, 0.4315], ["O", 0.6776, 0.4951, 0.8555], ["O", 0.4686, 0.8056, 0.9569], ["O", 0.5352, 0.2565, 0.8374], ["Sc", 0.6908, 0.081, 0.7523], ["O", 0.5537, 0.6182, 0.6224], ["O", 0.8366, 0.2132, 0.5254], ["O", 0.8704, 0.8933, 0.6367], ["O", 0.0871, 0.1732, 0.7637], ["O", 0.8626, 0.3648, 0.4395], ["O", 0.4939, 0.7292, 0.5212], ["O", 0.7876, 0.2601, 0.8847], ["Sc", 0.7995, 0.8515, 0.5778], ["Sr", 0.0303, 0.6198, 0.8317], ["Sc", 0.2664, 0.1766, 0.7528], ["O", 0.1508, 0.1543, 0.99], ["Sc", 0.8341, 0.4806, 0.7483], ["O", 0.676, 0.2239, 0.4601], ["Sc", 0.7806, 0.562, 0.8985], ["O", 0.7733, 0.4829, 0.954], ["O", 0.8867, 0.4089, 0.806], ["O", 0.3446, 0.9805, 0.8707], ["Sc", 0.9011, 0.3837, 0.5166], ["Sc", 0.0465, 0.3384, 0.7913], ["O", 0.0592, 0.3356, 0.6446], ["O", 0.036, 0.2044, 0.8489], ["Sr", 0.9815, 0.2018, 0.6979], ["O", 0.0845, 0.7647, 0.5939], ["Sc", 0.5173, 0.3513, 0.5162], ["Sc", 0.8725, 0.8651, 0.917], ["Sr", 0.4953, 0.8205, 0.7428], ["Sc", 0.2904, 0.2544, 0.9437], ["Sr", 0.3302, 0.0614, 0.5013], ["Sc", 0.1505, 0.8849, 0.7621], ["O", 0.9464, 0.5006, 0.8872], ["O", 0.0358, 0.4695, 0.4721], ["O", 0.7971, 0.3955, 0.6861], ["O", 0.9854, 0.7805, 0.9531], ["Sc", 0.3472, 0.6223, 0.5194], ["O", 0.7187, 0.4584, 0.5204], ["Sc", 0.7266, 0.1098, 0.9101], ["Sc", 0.9267, 0.4667, 0.6416], ["O", 0.265, 0.4235, 0.9631]]}, "structure_after_r2scan": {"lattice_angstrom": [[10.88, 0.0, 0.0], [0.0, 10.88, 0.0], [0.0, 0.0, 32.386]], "sites_fractional": [["Si", 0.9726, 0.9768, 0.4222], ["Si", 0.2637, 0.2595, 0.4127], ["Si", 0.9773, 0.4571, 0.4242], ["Si", 0.2784, 0.764, 0.4262], ["Si", 0.4909, 0.9711, 0.4233], ["Si", 0.7536, 0.2677, 0.4188], ["Si", 0.4658, 0.4747, 0.4211], ["Si", 0.7737, 0.7645, 0.4161], ["Si", 0.1188, 0.3702, 0.3758], ["Si", 0.3858, 0.1163, 0.3788], ["Si", 0.1258, 0.8694, 0.384], ["Si", 0.3745, 0.6276, 0.3798], ["Si", 0.6189, 0.3803, 0.3784], ["Si", 0.8701, 0.1231, 0.3797], ["Si", 0.6262, 0.8696, 0.3775], ["Si", 0.8857, 0.6164, 0.3807], ["Si", 0.9946, 0.2443, 0.3354], ["Si", 0.2483, 0.9964, 0.3382], ["Si", 0.0047, 0.7475, 0.3378], ["Si", 0.2472, 0.5023, 0.3366], ["Si", 0.5012, 0.2488, 0.336], ["Si", 0.7473, 0.0007, 0.3361], ["Si", 0.4995, 0.7471, 0.3358], ["Si", 0.7505, 0.5026, 0.337], ["Si", 0.125, 0.125, 0.2939], ["Si", 0.375, 0.375, 0.2939], ["Si", 0.125, 0.625, 0.2939], ["Si", 0.375, 0.875, 0.2939], ["Si", 0.625, 0.125, 0.2939], ["Si", 0.875, 0.375, 0.2939], ["Si", 0.625, 0.625, 0.2939], ["Si", 0.875, 0.875, 0.2939], ["Si", 0.0, 0.0, 0.252], ["Si", 0.25, 0.25, 0.252], ["Si", 0.0, 0.5, 0.252], ["Si", 0.25, 0.75, 0.252], ["Si", 0.5, 0.0, 0.252], ["Si", 0.75, 0.25, 0.252], ["Si", 0.5, 0.5, 0.252], ["Si", 0.75, 0.75, 0.252], ["Si", 0.125, 0.375, 0.21], ["Si", 0.375, 0.125, 0.21], ["Si", 0.125, 0.875, 0.21], ["Si", 0.375, 0.625, 0.21], ["Si", 0.625, 0.375, 0.21], ["Si", 0.875, 0.125, 0.21], ["Si", 0.625, 0.875, 0.21], ["Si", 0.875, 0.625, 0.21], ["Si", 0.0, 0.25, 0.168], ["Si", 0.25, 0.0, 0.168], ["Si", 0.0, 0.75, 0.168], ["Si", 0.25, 0.5, 0.168], ["Si", 0.5, 0.25, 0.168], ["Si", 0.75, 0.0, 0.168], ["Si", 0.5, 0.75, 0.168], ["Si", 0.75, 0.5, 0.168], ["Si", 0.125, 0.125, 0.126], ["Si", 0.375, 0.375, 0.126], ["Si", 0.125, 0.625, 0.126], ["Si", 0.375, 0.875, 0.126], ["Si", 0.625, 0.125, 0.126], ["Si", 0.875, 0.375, 0.126], ["Si", 0.625, 0.625, 0.126], ["Si", 0.875, 0.875, 0.126], ["Si", 0.0026, 0.9966, 0.0825], ["Si", 0.2485, 0.2547, 0.0843], ["Si", 0.9932, 0.5038, 0.0842], ["Si", 0.2531, 0.75, 0.0818], ["Si", 0.5007, 0.9987, 0.085], ["Si", 0.7521, 0.2518, 0.0827], ["Si", 0.498, 0.4986, 0.0827], ["Si", 0.7518, 0.7521, 0.0829], ["Si", 0.1155, 0.378, 0.0435], ["Si", 0.3848, 0.1331, 0.0448], ["Si", 0.1311, 0.8771, 0.0376], ["Si", 0.3731, 0.6193, 0.0385], ["Si", 0.6277, 0.3787, 0.0399], ["Si", 0.88, 0.1252, 0.0405], ["Si", 0.62, 0.8743, 0.0414], ["Si", 0.8768, 0.6299, 0.039], ["Si", 0.0212, 0.2352, 0.9981], ["Si", 0.2438, 0.0359, 0.0023], ["Si", 0.0296, 0.7267, 0.9963], ["Si", 0.2224, 0.5083, 0.9993], ["Si", 0.5275, 0.2303, 0.9987], ["Si", 0.73, 0.02, 0.0028], ["Si", 0.5149, 0.7323, 0.998], ["Si", 0.7262, 0.5276, 0.9983], ["O", 0.6769, 0.891, 0.7184], ["O", 0.2737, 0.4566, 0.6267], ["O", 0.1807, 0.7014, 0.776], ["O", 0.4722, 0.476, 0.5532], ["Sc", 0.4979, 0.3829, 0.7394], ["O", 0.5212, 0.4114, 0.6791], ["Sc", 0.6351, 0.6202, 0.5003], ["O", 0.4656, 0.2616, 0.9547], ["O", 0.1826, 0.9312, 0.6429], ["O", 0.13, 0.6201, 0.9844], ["Sc", 0.0663, 0.6139, 0.7236], ["O", 0.828, 0.8985, 0.7948], ["O", 0.4013, 0.501, 0.8308], ["O", 0.6464, 0.3792, 0.6129], ["Sc", 0.3539, 0.3263, 0.8344], ["Sc", 0.4563, 0.4205, 0.6146], ["Sc", 0.5093, 0.0747, 0.5987], ["O", 0.8736, 0.408, 0.5805], ["Sc", 0.1891, 0.0807, 0.8513], ["O", 0.6316, 0.8989, 0.5995], ["O", 0.7836, 0.1557, 0.7931], ["O", 0.6356, 0.1281, 0.9824], ["Sc", 0.3128, 0.0285, 0.6736], ["O", 0.3383, 0.3372, 0.767], ["O", 0.2658, 0.2356, 0.8842], ["Sc", 0.9839, 0.0867, 0.5221], ["O", 0.9145, 0.6318, 0.7638], ["Sc", 0.9155, 0.052, 0.8211], ["O", 0.6462, 0.7291, 0.7985], ["O", 0.7099, 0.6969, 0.4544], ["O", 0.6874, 0.1361, 0.6226], ["O", 0.0382, 0.8083, 0.714], ["Sc", 0.4204, 0.9333, 0.9206], ["O", 0.823, 0.9778, 0.5339], ["O", 0.7679, 0.7384, 0.8833], ["O", 0.5716, 0.0013, 0.8886], ["O", 0.4974, 0.5047, 0.4704], ["Sr", 0.2024, 0.25, 0.5874], ["O", 0.4191, 0.231, 0.6116], ["O", 0.5631, 0.2079, 0.7286], ["O", 0.1997, 0.2118, 0.4546], ["Sc", 0.948, 0.311, 0.8931], ["Sc", 0.5656, 0.5595, 0.8094], ["O", 0.59, 0.1804, 0.5435], ["O", 0.5685, 0.9721, 0.798], ["Sc", 0.2875, 0.5367, 0.778], ["O", 0.2602, 0.6944, 0.47], ["O", 0.7637, 0.1111, 0.6969], ["O", 0.1385, 0.0287, 0.5517], ["O", 0.2845, 0.9717, 0.7338], ["Sc", 0.1973, 0.3893, 0.6781], ["O", 0.3104, 0.03, 0.9566], ["Sc", 0.1788, 0.5944, 0.5943], ["O", 0.0488, 0.5987, 0.6586], ["O", 0.154, 0.4425, 0.8135], ["O", 0.6457, 0.4193, 0.7753], ["O", 0.5403, 0.0132, 0.4687], ["Sc", 0.7139, 0.5339, 0.5814], ["Sc", 0.0221, 0.804, 0.6498], ["O", 0.7766, 0.973, 0.9566], ["O", 0.2019, 0.5048, 0.5409], ["O", 0.7228, 0.6966, 0.5516], ["O", 0.9985, 0.4145, 0.731], ["Sc", 0.7072, 0.3153, 0.8267], ["Sc", 0.6963, 0.8684, 0.8355], ["Sc", 0.6553, 0.5482, 0.668], ["Sc", 0.7339, 0.2544, 0.5781], ["Sc", 0.7819, 0.762, 0.7517], ["O", 0.3126, 0.7085, 0.5767], ["O", 0.0166, 0.0315, 0.4661], ["O", 0.3405, 0.2778, 0.5188], ["Sc", 0.1829, 0.3603, 0.4956], ["O", 0.3908, 0.95, 0.5732], ["O", 0.4573, 0.5802, 0.7564], ["O", 0.369, 0.8853, 0.4362], ["O", 0.8644, 0.8751, 0.4328], ["O", 0.9796, 0.2648, 0.9513], ["Sc", 0.5007, 0.769, 0.5811], ["O", 0.0842, 0.9592, 0.8153], ["O", 0.7097, 0.6178, 0.7207], ["O", 0.8265, 0.9889, 0.8746], ["O", 0.3098, 0.1359, 0.8109], ["O", 0.6259, 0.6365, 0.9854], ["O", 0.7997, 0.5936, 0.6323], ["Sc", 0.213, 0.8868, 0.5832], ["Sc", 0.6992, 0.9667, 0.6597], ["Sc", 0.6498, 0.2554, 0.6726], ["O", 0.0583, 0.2722, 0.5273], ["O", 0.2233, 0.521, 0.719], ["O", 0.2493, 0.2018, 0.6891], ["Sc", 0.6899, 0.0866, 0.501], ["O", 0.4883, 0.0047, 0.6597], ["Sc", 0.4694, 0.0678, 0.8374], ["O", 0.3552, 0.3728, 0.4299], ["O", 0.666, 0.4816, 0.8554], ["O", 0.4627, 0.7932, 0.9558], ["O", 0.5255, 0.2424, 0.8363], ["Sc", 0.6752, 0.0728, 0.7513], ["O", 0.5509, 0.6155, 0.6193], ["O", 0.8312, 0.2102, 0.5251], ["O", 0.8617, 0.8881, 0.6357], ["O", 0.0836, 0.1703, 0.7603], ["O", 0.8602, 0.364, 0.4374], ["O", 0.4947, 0.7215, 0.5224], ["O", 0.7774, 0.2458, 0.884], ["Sc", 0.7942, 0.8497, 0.5763], ["Sr", 0.0152, 0.6094, 0.8311], ["Sc", 0.2615, 0.1664, 0.7514], ["O", 0.1491, 0.1517, 0.9884], ["Sc", 0.8202, 0.4718, 0.7479], ["O", 0.6783, 0.2186, 0.4584], ["Sc", 0.767, 0.5508, 0.8989], ["O", 0.7698, 0.475, 0.9546], ["O", 0.8728, 0.3973, 0.8043], ["O", 0.3294, 0.966, 0.8695], ["Sc", 0.8968, 0.3797, 0.516], ["Sc", 0.0339, 0.3271, 0.7907], ["O", 0.0532, 0.3256, 0.6446], ["O", 0.0234, 0.1943, 0.8478], ["Sr", 0.9663, 0.1963, 0.6978], ["O", 0.0758, 0.7566, 0.5925], ["Sc", 0.5089, 0.3449, 0.5145], ["Sc", 0.8561, 0.8546, 0.9181], ["Sr", 0.4838, 0.8081, 0.746], ["Sc", 0.2887, 0.2511, 0.9436], ["Sr", 0.3133, 0.0558, 0.4976], ["Sc", 0.1392, 0.8738, 0.7617], ["O", 0.9309, 0.4888, 0.8852], ["O", 0.0311, 0.4677, 0.4715], ["O", 0.7857, 0.387, 0.6851], ["O", 0.9806, 0.7805, 0.9524], ["Sc", 0.3473, 0.6134, 0.5191], ["O", 0.7121, 0.4502, 0.5214], ["Sc", 0.71, 0.1014, 0.9117], ["Sc", 0.9209, 0.4589, 0.6422], ["O", 0.2563, 0.4211, 0.9607]]}, "definitions": "The barrier for holes is the channel's valence edge less the insulator's, and that for electrons is the insulator's conduction edge less the channel's. By our own rule, the glass's valence edge passes over one filled level for every 20 anions, which in oxides usually puts it 0.2 to 0.7 eV under the highest, and with nitrogen can put it further. Its conduction edge passes over up to as many empty levels that are spread over fewer than ten atoms.", "run_times": ["r²SCAN and HSE06 on the channel's crystal in our DFT code (8 atoms): 26 s on 16 vCPUs (Intel Xeon).", "melt, quench and vibrations of the glass with PET-MAD, 6 runs (103 atoms): 1,212 to 1,484 s each on 4 vCPUs (Intel Xeon).", "r²SCAN relaxation of the glass in our DFT code, 6 runs (103 atoms): 167 to 566 s each on 16 vCPUs (AMD EPYC, Intel Xeon).", "levels of the glass in our DFT code, once with HSE06 and twice with dielectric-dependent PBE0, 6 runs (103 atoms): 235 to 528 s each on 16 vCPUs (AMD EPYC, Intel Xeon).", "melt and quench of the insulator on the channel with PET-MAD, 10 runs (224 atoms): 611 to 2,261 s each on 16 vCPUs (AMD EPYC, Intel Xeon).", "r²SCAN relaxation of the stack in our DFT code, 10 runs (224 atoms): 129 to 383 s each on 16 vCPUs (AMD EPYC, Intel Xeon)."]}